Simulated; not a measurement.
{"formula": "K4Si23", "space_group": "Pm-3n", "property": "relaxed structure and ground state", "method": {"name": "vdW-DF-cx", "program": "VASP 6.6.1", "in_general": "The crystal is relaxed with density functional theory in VASP, a plane-wave PAW code, using vdW-DF-cx, a nonlocal van der Waals functional, with spin. DFT starts from a learned potential's guess (PET-MAD or PET-OMat) where that lies near the starting structure, and from the starting structure too where the guess goes far. A few collinear magnetic orders are tried wherever a moment survives, and the relaxation keeps the starting symmetry unless such an order lowers it. All this is at 0 K, for perfectly ordered crystals, without zero-point energy, spin–orbit coupling or a Hubbard U. VASP gives the energies, forces and stresses, and our own optimiser moves the atoms and the cell, with the stress corrected for the finite cutoff."}, "values": {"volume_Å3_per_atom": 20.14, "density_g_per_cm3": 2.45, "formation_energy_eV_per_atom": -0.053, "band_gap_eV": 0.0, "magnetic_order": "none"}, "structure": {"cell": {"a": 10.284}, "sites": [["K", "2a", 0, 0, 0], ["K", "6c", 0.25, 0, 0.5], ["Si", "6d", 0.25, 0.5, 0], ["Si", "16i", 0.1847, 0.1847, 0.1847], ["Si", "24k", 0, 0.118, 0.3069]], "relaxed_in": "vdW-DF-cx", "starting_structure": "a calculated one from the Materials Project", "before_relaxation": {"space_group": "Pm-3n", "cell": {"a": 10.285}, "sites": [["K", "2a", 0, 0, 0], ["K", "6c", 0.25, 0, 0.5], ["Si", "6d", 0.25, 0.5, 0], ["Si", "16i", 0.185, 0.185, 0.185], ["Si", "24k", 0, 0.1184, 0.3066]]}}, "notes_on_the_results": {"notes": ["Relaxed K₄Si₂₃: space group Pm-3n, 54 atoms in the primitive cell, 20.14 Å³ per atom, 2.45 g/cm³", "Neighbours: K1 has 20 Si (8 at 3.29 and 12 at 3.38 Å). K2 has 24 Si at 3.47 to 3.97 Å. Si1 has 4 Si at 2.41 Å and 4 K at 3.64 Å. Si2 has 4 Si (1 at 2.33 and 3 at 2.38 Å) and 4 K (1 at 3.29 and 3 at 3.82 Å) [12 more Si at 3.80 to 3.86 Å]. Si3 has 4 Si (2 at 2.38, 1 at 2.41 and 1 at 2.43 Å) and 4 K (1 at 3.38, 2 at 3.47 and 1 at 3.97 Å) [11 more Si at 3.83 to 3.97 Å].", "Formation energy: −0.053 eV per atom, from bcc K (space group Im-3m) and Si (space group Fd-3m).", "Magnetism: no moments survive from a start with parallel spins.", "Band gap (vdW-DF-cx): none, so it is a metal. Its Fermi level lies about 0.6 eV above a gap of about 1.1 eV, with 8 electrons between them for every 54 atoms. The density of states at the Fermi level, averaged over about 0.1 eV, is 0.33 per eV per atom."]}, "run_times": {"this_calculation": ["The learned potential PET-MAD, first guess at the structure, which DFT may not use (54 atoms): 16 s on 4 vCPUs (Intel Xeon).", "VASP, vdW-DF-cx single point, 2 runs (54 atoms): 2.7 min (4 k-points, spin-polarised, light settings) and 3.4 min (54 k-points) on 32 vCPUs.", "The learned potential PET-OMat, finite-difference Hessian to precondition DFT's relaxation (54 atoms): 12 s on 4 vCPUs (Intel Xeon).", "VASP, vdW-DF-cx relaxation (54 atoms, 3×3×3 k-mesh, 3 steps): 4.0 min on 32 vCPUs (Intel Xeon).", "VASP, vdW-DF-cx single point with band energies (54 atoms, 54 k-points, bands at 26 k-points): 8.8 min on 32 vCPUs (AMD EPYC).", "Together these used 10 vCPU-hours."]}}